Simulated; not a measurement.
{"formula": "In2SBr", "space_group": "C2/m", "property": "effective masses", "method": {"name": "r²SCAN+rVV10 without spin–orbit coupling or phonons, as the bare bands' conductivity masses, averaged over each edge's carriers at 300 K", "program": "The DFT code and BoltzTraP2 26.3.1", "known_error": "In our tests against HSE06 with spin–orbit coupling, r²SCAN's mean masses were 8% off for the electrons of 12 semiconductors and 13% off for the holes of nine, which were mostly too light."}, "notes": ["The layers lie in the ab plane.", "A carrier's mass is the harmonic mean over directions.", "The distance to the next band is the least at one k-point, among the states within 0.1 eV of the edge.", "Coordinates of k are in the reciprocal axes of the conventional cell.", "The remaining notes are on the crystal's structure and ground state.", "The gap in r²SCAN+rVV10 is typically 20 to 30% too narrow, by our tests."], "values": {"electron_mass_mₑ": 0.39, "electron_masses_by_direction_mₑ": {"at 18° from [10−1]": 0.34, "along b": 0.37, "at 15° from [101]": 0.48}, "electron_mass_within_layers_mₑ": 0.4, "electron_density_of_states_mass_mₑ": 0.6, "effective_density_of_conduction_states_at_300_K_per_cm3": 1.2e+19, "conduction_bottom_at": "near k = (0.61, 0, 0.23)", "distance_to_the_next_conduction_band_eV": 0.45, "hole_mass_mₑ": 0.79, "hole_masses_by_direction_mₑ": {"at 16° from c": 0.37, "along b": 1.6, "at 16° from the normal to the bc plane": 2.2}, "hole_mass_within_layers_mₑ": 1.5, "hole_density_of_states_mass_mₑ": 3.0, "effective_density_of_valence_states_at_300_K_per_cm3": 1.3e+20, "valence_top_at": "near k = (0.47, 0.11, −0.02)", "distance_to_the_next_valence_band_eV": 0.9}, "structure": {"cell": {"a": 11.149, "b": 3.972, "c": 10.651, "beta": 94.34}, "sites": [["In", "4i", 0.109, 0, 0.4454], ["In", "4i", 0.3386, 0, 0.9069], ["S", "4i", 0.2816, 0, 0.6381], ["Br", "4i", 0.0173, 0, 0.82]], "relaxed_in": "r²SCAN+rVV10", "starting_structure": "a calculated one from the Alexandria database"}, "ground_state": {"method": "r²SCAN+rVV10", "program": "dft", "energy_above_hull_meV_per_atom": 47, "magnetic_order": "none"}, "run_times": {"this_property": ["r²SCAN+rVV10 single point with band energies, 3 runs (8 atoms, 40 k-points): from 5 s (bands at 2 k-points) to 21 s (bands at 55 k-points) on 4 vCPUs (Intel Xeon), summing to 44 s.", "r²SCAN+rVV10 single point with band energies, 4 runs (8 atoms, 40 k-points): from 8 s (bands at 262 k-points) to 18 s (bands at 320 k-points) on 16 vCPUs (Intel Xeon), summing to 48 s.", "BoltzTraP2, band interpolation and Boltzmann transport (8 atoms, 3 bands, 619 irreducible k-points): 22 s on 4 vCPUs (AMD EPYC).", "Together these used 17 vCPU-minutes."]}}